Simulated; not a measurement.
{"formula": "Ca2NiCuAs2", "space_group": "P-6m2", "property": "Bader charges", "method": {"name": "r²SCAN, with Bader's analysis of the density", "program": "our DFT code", "known_error": "In our tests on over 100 crystals, our DFT code's and VASP's mean charges of an element differed by 0.01 e in the median, and by about 0.3 e at most, in perchlorates, where our DFT code's match a calculation with all the electrons."}, "notes": ["A Bader charge is not an oxidation state: in a salt it's usually smaller, and in an alloy it also counts how the atoms share the space.", "Our own script averages the atoms' charges, and gives any maximum of the density on a bond between two like atoms of a non-metal or metalloid to those atoms.", "Electrons between the atoms, as in an electride, count as an atom's unless the density has a maximum there."], "structure": {"cell": {"a": 4.055, "c": 8.26}, "sites": [["Ca", "2g", 0, 0, 0.2456], ["Ni", "1c", "1/3", "2/3", 0], ["Cu", "1f", "2/3", "1/3", 0.5], ["As", "1d", "1/3", "2/3", 0.5], ["As", "1e", "2/3", "1/3", 0]], "relaxed_in": "r²SCAN", "starting_structure": "a calculated one from the Open Quantum Materials Database"}, "values": {"mean_charges_e": {"Ca": 1.43, "Ni": -0.34, "Cu": -0.15, "As": -1.18}, "mean_basin_volumes_Å3": {"Ca": 13.7, "Ni": 17.9, "Cu": 17.2, "As": 27.6}}, "ground_state": {"method": "r²SCAN", "program": "our DFT code", "energy_above_hull_meV_per_atom": 5, "magnetic_order": "none"}, "run_times": {"this_property": ["Our DFT code, r²SCAN single point with Bader charges (6 atoms, 864 k-points): 30 s on 4 vCPUs (AMD EPYC)."]}}